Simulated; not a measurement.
{"formula": "GaF3", "space_group": "R-3c", "property": "point defect", "of": {"defect": "interstitial Ga"}, "method": {"name": "DD-RSH-CAM supercell at one k-point, with the atoms held where r²SCAN left them after a search in PBEsol, and corrected for its size", "program": "VASP 6.6.1, with our DFT code for the band gap and the permittivities, and pydefect 0.10.1 for the correction"}, "notes": ["Charges from +3 to +1 were calculated, in a supercell of 64 atoms whose images lie 9.9 Å apart. There, at one mean-value k-point, away from Γ, VASP relaxed nine defect structures with PBEsol, and then, with r²SCAN, the best at each charge that the defect held. A relaxation stops, often at its first step in the second functional, once it is predicted to gain under 4 meV more in the first or 8 meV in the second, and that gain is counted. One that runs out of steps may have up to 50 meV left. The size correction (after Kumagai and Oba) uses a static permittivity of 5.8 to 6.6 by axis.", "Only the nearest neighbours are listed, so longer bonds may be left out.", "In our tests on seven alkali halides, DD-RSH-CAM's gap was within 0.45 eV of the measured one in five, and 0.8 and 1.3 eV too wide in the two fluorides. So this gap may be too wide, and levels may lie nearer one edge or both than is given.", "The remaining notes are on the crystal's structure and ground state.", "The gap of a halide in r²SCAN is typically 25 to 35% too narrow, by our tests."], "caution": "Some of these results are doubtful; see the notes after them.", "structure": {"cell": {"a": 4.936, "c": 13.1}, "sites": [["Ga", "6b", 0, 0, 0], ["F", "18e", 0.3805, 0, 0.25]], "relaxed_in": "r²SCAN", "starting_structure": "a measured one from the Crystallography Open Database"}, "values": {"host_band_gap_eV": 12.08, "stable_charges": null, "transition_levels": [{"charges": "+3/+1", "above_valence_band_eV": 8.43, "below_conduction_band_eV": 3.65}, {"charges": "+1/0", "above_valence_band_eV": null, "below_conduction_band_eV": null}]}, "ground_state": {"method": "r²SCAN", "program": "our DFT code", "energy_above_hull_meV_per_atom": 0, "magnetic_order": "none"}, "notes_on_the_results": {"notes": ["VASP then ran DD-RSH-CAM on three of the defect's structures and on the perfect cell, with the atoms held. Those are the states that were stable in r²SCAN or might become so, and the hybrid hasn't tested any other charge. The valence-band top is the perfect cell's highest level, moved by r²SCAN's step from its k-point to the true top, and the gap of 12.1 eV is DD-RSH-CAM's by our DFT code. DD-RSH-CAM's share of exact exchange falls from 100% at short range to 45% at long range, which is the inverse of the crystal's electronic permittivity, and is half way between at 0.3 Å.", "The study in r²SCAN has these doubts. No charge more negative than +1 was calculated. The defect may rearrange again to take more carriers, so which of those are stable isn't known. The hybrid ran only on its structures, so a level beside a charge of 0 isn't settled here either.", "As the Fermi level rises through the gap, the defect's charge seems to go from +3 to +1, then 0. (+3/+1) lies 8.43 eV above the valence-band top and 3.65 eV below the conduction-band bottom. It takes more than one electron at once (negative U), and there the charge +2 lies 0.69 eV higher. (+1/0) isn't settled: at a charge of 0, its electron might trap itself in so polar a crystal, and no distortion that would trap it was calculated. It isn't known whether the defect can turn negative.", "Counting from the valence-band top, the study from r²SCAN's energies, in HSE06's gap of 7.7 eV, has (+3/+1) at 5.40 eV; (+1/0) not settled. That puts (+3/+1) 2.35 eV below HSE06's conduction-band bottom. Not all of that study's levels are settled.", "At a charge of +3, it has 6 F at 1.84 to 2.01 Å, and one Ga atom has moved 2.1 Å away from it. At a charge of +1, it has 9 F at 2.21 to 2.64 Å.", "At a charge of +3, DD-RSH-CAM leaves a force of 0.8 eV/Å, net of any in the perfect cell, on an atom, so that state might gain up to some tenths of an eV by relaxing."], "on_the_method": {"known_error": "This sort of defect wasn't checked systematically, but donors' levels deeper than 0.1 eV were 0.4 eV from measured ones on average, and anion vacancies' 0.2 eV."}}, "run_times": {"this_property": ["Our DFT code, r²SCAN DFPT permittivity and Born charges with their ground state (8 atoms, 100 k-points, further k-points of its own for the field's response): 12 s on 4 vCPUs (AMD EPYC).", "Our DFT code, RPA@r²SCAN dielectric matrix at one q-point with its ground state (8 atoms, 9 k-points, 827 empty bands, 150 eV screening cutoff): 20 s on 4 vCPUs (Intel Xeon).", "Our DFT code, DD-RSH-CAM single point (8 atoms, 4×4×4 k-mesh): 7 s on 16 vCPUs (AMD EPYC).", "Our DFT code, DD-RSH-CAM's screened stand-in single point with band energies (8 atoms, 4×4×4 k-mesh, bands at 2 k-points): 19 s on 16 vCPUs (Intel Xeon).", "Our DFT code, r²SCAN single point (8 atoms, 100 k-points): 3 s on 4 vCPUs (AMD EPYC 9R45).", "Our DFT code, HSE06 single point with band energies (8 atoms, 4×4×4 k-mesh, bands at 2 k-points): 14 s on 16 vCPUs (Intel Xeon).", "Our DFT code, r²SCAN single point with band energies (8 atoms, 6×6×6 k-mesh, bands at 4 k-points): 5 s on 4 vCPUs (Intel Xeon).", "Our DFT code, r²SCAN DFPT Γ-point phonons, permittivity and Born charges with their ground state (8 atoms, 100 k-points, further k-points of its own for the field's response): 25 s on 4 vCPUs (AMD EPYC).", "pydefect, finite-size charge corrections, 15 runs: 2 to 3 s each on 4 vCPUs, summing to 32 s.", "Its runs, timed or not, include those on the perfect crystal, and the semilocal search for the defect's structures."]}}